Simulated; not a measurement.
{"formula": "YbAuCd", "space_group": "Pnma", "property": "optical response and colour of a metal", "method": {"name": "r²SCAN", "program": "dft", "known_error": "In our tests on 21 metals, its reflectance near 633 nm missed the measured one by 4 percentage points in the median, but by 19 to 28 in copper, TiN and AuAl₂, and in an earlier test by 38 in VN."}, "notes": ["The spectrum is that of independent particles, without local fields or spin–orbit coupling. The free electrons' damping isn't calculated, but taken as 0.1 eV. The transitions between bands are smeared by 0.1 eV, and their lifetimes, which would smooth peaks and dips, are left out.", "A reflectance is a flat surface's at normal incidence, and the colour is that of its mirror reflection in daylight. They and ε are means over polarisations. The film is free-standing and has that mean ε, and the sunlight is AM1.5G. The sphere is far smaller than the wavelength, and a value for a range is a mean over photon energy. The dip is the lowest clear local minimum from 390 to 750 nm, and its place is only rough.", "r²SCAN puts the filled d bands of Au too high, so any transitions from them begin too low, in a true metal by some tenths of an eV. Correlation, which makes the electrons of a narrow f band heavier, is left out, so the real plasma energies are probably lower. r²SCAN misplaces the f levels of Yb, so the transitions from or to them are unreliable.", "The lowest plasmon is taken as the first energy at which ε₁ rises through zero with an ε₂ under 2, or under 5 if that zero is sharp. The strongest peak of energy loss can lie far higher. Over 8 eV ε₁ often grazes zero, so the plasmon can be many eV wide, and another zero could have counted. Its energy hasn't been tested against measurement.", "The remaining notes are on the crystal's structure and ground state.", "r²SCAN binds trivalent Yb too weakly, by about 0.6 eV for each Yb atom beyond its usual error, and divalent YbCl₂ by 0.4, in our tests against measurement. It also puts Yb's filled 4f levels too high, which narrows the gap of a compound of divalent Yb or closes it."], "caution": "The crystal's structure or ground state is in some doubt; see the notes after the results.", "values": {"unscreened_plasma_energy_of_free_electrons_eV": 3.54, "least_unscreened_plasma_energy_over_polarisations_eV": 3.25, "polarisation_of_plasmon_and_onset": "along b", "lowest_plasmon_eV": 8.13, "interband_onset_eV": null, "reflectance_percent": {"450 nm": 62, "550 nm": 58, "633 nm": 66, "650 nm": 67}, "permittivity_at_633_nm": {"ε1": -11, "ε2": 15}, "dip_in_reflectance": {"wavelength_nm": 550, "reflectance_percent": 58}, "interband_ε2": {"0.5 eV": 95, "0.75 eV": 70, "1 eV": 41, "1.25 eV": 34, "1.5 eV": 23, "2 eV": 14, "3 eV": 7.7, "5 eV": 4.2}, "plasmonic_quality_−ε1/ε2_at_633_nm": 0.7, "colour_CIELAB": {"L*": 82, "a*": 4, "b*": -1, "C*": 4}, "sunlight_absorbed_by_an_opaque_piece_percent": 33, "daylight_through_a_10_nm_film_percent": 29, "width_of_hyperbolic_range_eV": 0.0, "absorption_of_a_small_sphere_in_water_um2_per_um3": {"400 to 700 nm": 21, "700 to 1350 nm": 4.5}, "mean_interband_ε2_from_800_to_2500_nm": 51}, "structure": {"cell": {"a": 7.258, "b": 4.298, "c": 8.79}, "sites": [["Yb", "4c", 0.0482, 0.25, 0.1806], ["Au", "4c", 0.2415, 0.25, 0.8688], ["Cd", "4c", 0.1387, 0.25, 0.558]], "relaxed_in": "r²SCAN", "starting_structure": "a measured one from the Crystallography Open Database"}, "ground_state": {"method": "r²SCAN", "program": "dft", "energy_above_hull_meV_per_atom": 0, "magnetic_order": "none"}, "notes_on_the_results": {"notes": ["The free electrons' plasma energy is 3.54 eV (3.4 along a, 3.9 along b and 3.3 along c). The plasmon is given for light polarised along b, where the crystal conducts best. That polarisation's ε₁ first rises through zero at 4.77 eV, but with an ε₂ of 3.3 that is too damped to count as a plasmon. With such a loss a zero counts only if its width is under a fifth of its energy, and this one's width is 1.21 eV. The lowest zero that is sharp, or has little loss, is the plasmon at 8.13 eV.", "Up to 8 eV, the mean ε₂ of the transitions between bands has a local peak of 5.1 at 5.8 eV. For light polarised along b, the ε₂ of the transitions between bands is already over 1 at 0.3 eV, the lowest energy that is looked at, so no onset is given. A clear window, in which it stays under 1 just above the plasmon, is looked for only where the plasmon lies under 5 eV.", "Between 0.5 and 5 eV, a small sphere of it in water absorbs with its most prominent peak at 4.52 eV, where its cross-section for each volume is 93 μm² per μm³ and ε is −1.3 + 3.7i for the polarisation that absorbs most. The sphere's plasmon needs ε₁ near −3.5 and a small ε₂.", "From 5.24 eV to 5.75 eV, ε₁ is negative for one polarisation and positive for another, and that is the widest of several such stretches. But to count as hyperbolic it has to be larger in size than ε₂ in both, and no such range is 0.05 eV wide. Within that stretch it comes nearest at 5.44 eV, where ε is −0.57 + 4.9i along a, 0.21 + 4.9i along b and 0.55 + 4.8i along c.", "The remaining notes are on the crystal's structure and ground state.", "Spin–orbit coupling takes the ground state's density of states at the Fermi level from 0.72 to 1.64 per eV per atom. So large a change may come from a sharp peak, and is then unreliable."]}, "run_times": {"this_property": ["r²SCAN single point with independent-particle optics (12 atoms, 250 k-points, 225 bands, k·p interpolation between the k-points): 5.6 min on 4 vCPUs (AMD EPYC)."]}}